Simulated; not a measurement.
{"formula": "Nb2O5", "space_group": "C2/c", "property": "point defect", "of": {"defect": "S on O's site", "site": ["O", "8f", 0.1099, 0.4453, 0.9733]}, "method": {"name": "HSE06 supercell at one k-point, with the atoms relaxed from where r²SCAN left them after a search in PBEsol, and corrected for its size, with r²SCAN's changes of energy in a larger supercell of 168 atoms", "program": "VASP 6.6.1, with our DFT code for the band gap and the permittivities, and pydefect 0.10.1 for the correction", "known_error": "This sort of defect wasn't checked systematically, but donors' levels deeper than 0.1 eV were 0.3 eV from measured ones on average, and anion vacancies' 0.5 eV; those tests had no larger supercell and no relaxation in the hybrid."}, "notes": ["No charge more positive than +4 was calculated, though it may reach one, so a level may be missing. An electron that might trap itself beside it wasn't sought. Only the nearest neighbours are listed, so longer bonds may be left out. An element's sites are numbered in the order in which the structure lists them.", "In such a compound of Nb, HSE06's gap may be too wide as well as too narrow, and the levels' depths err with it.", "The remaining notes are on the crystal's structure and ground state.", "In a wide-gap oxide of Ti, V, Nb, Ta, Mo or W, the gap in r²SCAN is typically 0 to 15% below the measured edge of absorption, by our tests."], "values": {"host_band_gap_eV": 4.1, "stable_charges": [4, 0], "further_charges_may_be_stable": true, "transition_levels": [{"charges": "+4/0", "above_valence_band_eV": 2.71, "below_conduction_band_eV": 1.39}]}, "structure": {"cell": {"a": 12.795, "b": 4.893, "c": 5.579, "beta": 104.56}, "sites": [["Nb", "8f", 0.1403, 0.2423, 0.251], ["O", "4e", 0, 0.1058, 0.25], ["O", "8f", 0.1099, 0.4453, 0.9733], ["O", "8f", 0.2055, 0.07, 0.6281]], "relaxed_in": "r²SCAN", "starting_structure": "a measured one from the Crystallography Open Database"}, "ground_state": {"method": "r²SCAN", "program": "our DFT code", "energy_above_hull_meV_per_atom": 0, "magnetic_order": "none"}, "notes_on_the_results": {"notes": ["Charges from +4 to −2 were calculated, in a supercell of 70 atoms whose images lie 9.7 Å apart. There, at one mean-value k-point, away from Γ, VASP relaxed 119 defect structures with PBEsol, and then, with r²SCAN, the best at each charge that the defect held. A relaxation stops, often at its first step in the second functional, once it is predicted to gain under 4 meV more in the first or 8 meV in the second, and that gain is counted. One that runs out of steps may have up to 50 meV left. The size correction (after Kumagai and Oba) uses a static permittivity of 17 to 58 by axis. Each of three sites of O had its own search through the charges. The numbers here are for the site O2, on which the defect costs least in r²SCAN, to within 0.1 eV, in mid-gap.", "VASP then relaxed the perfect cell and five of the defect's structures in HSE06, on the same lattice. The perfect cell's atoms moved by up to 0.05 Å, which gained 0.19 eV, and the defect's structures were given the same moves beforehand. The valence-band top is the perfect cell's highest level, moved by r²SCAN's step from its k-point to the true top. The gap of 4.10 eV is HSE06's by our DFT code on r²SCAN's structure, plus the 0.03 eV by which relaxing widened it at the cell's k-point.", "With r²SCAN, VASP also relaxed the states that are stable or nearly so in a larger supercell, of 168 atoms whose images lie 12.8 Å apart, and corrected them likewise. That changed their energies by +0.24 eV at +4, +0.24 eV at +3, +0.13 eV at +2, −0.02 eV at +1 and −0.03 eV at 0. HSE06 wasn't run in that cell, and its energies at those charges are given the same changes.", "As the Fermi level rises through the gap, the defect's charge goes from +4 to 0. (+4/0) lies 2.71 eV above the valence-band top and 1.39 eV below the conduction-band bottom. It takes more than one electron at once (negative U), and there the charge +3 lies 0.85 eV higher, +2 lies 0.14 eV higher and +1 lies 0.59 eV higher. No negative state was found to be stable in the gap.", "Counting from the valence-band top, the study from r²SCAN's energies, in HSE06's gap of 4.07 eV on r²SCAN's structure, has (+4/0) at 2.55 eV.", "At a charge of 0, it has 2 Nb at 2.20 to 2.41 Å, where O had 2 Nb at 1.78 to 2.07 Å, and lies 0.4 Å off the site. At a charge of +4, it has 2 O at 1.54 to 1.57 Å, where O had 2 Nb at 1.78 to 2.07 Å, and lies 1.5 Å off the site, and one Nb atom has moved 1.5 Å away from the defect's site.", "At a charge of +2 it can rearrange, but the best such structure that was found misses being stable by 0.14 eV where it comes nearest: it has 1 O at 1.65 Å, where O had 2 Nb at 1.78 to 2.07 Å, and lies 0.7 Å off the site.", "The defect's own relaxation in HSE06 gained 0.08 eV at +4, 0.06 eV at +3, 0.03 eV at +2, 0.02 eV at +1 and 0.01 eV at 0.", "The levels on the other sites are only for information, and are from r²SCAN's energies in the first supercell, counted from HSE06's valence-band top. On O1 it costs 1.24 eV more in mid-gap, and has (+4/0) at 2.20 eV. On O3 it costs 1.03 eV more in mid-gap, and has (+4/0) at 2.44 eV."]}, "run_times": {"this_property": ["Our DFT code, r²SCAN single point (14 atoms, 60 k-points): 4 s on 4 vCPUs (AMD EPYC).", "Our DFT code, HSE06 single point with band energies (14 atoms, 36 k-points, bands at 7 k-points): 54 s on 16 vCPUs (AMD EPYC).", "Our DFT code, r²SCAN single point with band energies (14 atoms, 120 k-points, bands at 4 k-points): 5 s on 4 vCPUs (AMD EPYC).", "Our DFT code, r²SCAN DFPT Γ-point phonons, permittivity and Born charges with their ground state (14 atoms, 60 k-points, 60-point k-mesh for the density and further k-points of its own for the field's response): 16 s on 16 vCPUs (AMD EPYC).", "pydefect, finite-size charge corrections, 138 runs: 2 to 3 s each on 4 vCPUs, summing to 5.0 min.", "Its runs, timed or not, include those on the perfect crystal, and the semilocal search for the defect's structures."]}}